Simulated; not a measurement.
{"formula": "CsCdScO3", "space_group": "Cmcm", "property": "band gap", "method": {"name": "HSE06, without phonons or spin–orbit coupling, but for the values that name the coupling", "program": "dft", "known_error": "In our tests on 31 oxides and halides of Zn, Cd, Ga, In, Ge, Sn or Sb, HSE06's gap was nearly always narrower than the measured one, by 0.55 eV on average."}, "notes": ["HSE06's band edges were sought on its k-mesh, at points where the ground state's bands lie at or near their edges, and where its own levels pointed to a narrower gap. So a place that symmetry doesn't fix is usually taken from those bands, and is only rough.", "Coordinates of k are in the reciprocal axes of the conventional cell."], "structure": {"cell": {"a": 5.956, "b": 11.176, "c": 5.93}, "sites": [["Cs", "4c", 0, 0.2428, 0.25], ["Cd", "4c", 0, 0.926, 0.25], ["Sc", "4c", 0, 0.5587, 0.25], ["O", "4c", 0, 0.7305, 0.25], ["O", "8e", 0.2683, 0, 0]], "relaxed_in": "r²SCAN", "starting_structure": "a calculated one from the Alexandria database"}, "values": {"band_gap_eV": 3.99, "gap_type": "indirect", "valence_top_at": "near k = (0, 1, 0.18)", "conduction_bottom_at": "Γ", "least_direct_gap_eV": 4.11, "least_direct_gap_at": "Γ", "band_gap_with_spin_orbit_eV": 3.99}, "ground_state": {"method": "r²SCAN", "program": "dft", "energy_above_hull_meV_per_atom": 10, "band_gap_eV": 3.07, "magnetic_order": "none"}, "notes_on_the_results": {"notes": ["Spin–orbit coupling doesn't change the gap in r²SCAN on this structure, and so is taken not to change HSE06's."]}, "run_times": {"this_property": ["HSE06 single point with band energies (12 atoms, 36 k-points, bands at 5 k-points): 9 s on 16 vCPUs (Intel Xeon).", "r²SCAN+SOC single point with band energies (12 atoms, 48 k-points, with a search for the band edges over many further k-points): 22 s on 16 vCPUs (Intel Xeon).", "Together these used 8.3 vCPU-minutes.", "Of these, the runs added for a study of the band edges with spin–orbit coupling (methods run: r²SCAN+SOC) used 5.9 vCPU-minutes.", "A calculation may also rest on runs that weren't added for it."]}}